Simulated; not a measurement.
{"formula": "Cs2Pa3OsO12", "space_group": "R-3m", "property": "Bader charges", "method": {"name": "r²SCAN, with Bader's analysis of the density", "program": "our DFT code", "known_error": "In our tests on over 100 crystals, our DFT code's and VASP's mean charges of an element differed by 0.01 e in the median, and by about 0.3 e at most, in perchlorates, where our DFT code's match a calculation with all the electrons."}, "notes": ["Sites are numbered by element in the order of the structure's list, and are given only where an element's atoms differ by 0.05 e or more.", "A Bader charge is not an oxidation state: in a salt it's usually smaller, and in an alloy it also counts how the atoms share the space.", "Our own script averages the atoms' charges, and gives any maximum of the density on a bond between two like atoms of a non-metal or metalloid to those atoms.", "Electrons between the atoms, as in an electride, count as an atom's unless the density has a maximum there.", "The values leave out spin–orbit coupling.", "The remaining notes are on the crystal's structure and ground state.", "Few compounds of Pa have been made, so a missing competing phase is likelier than usual.", "Without a U, r²SCAN can turn an insulating oxide or halide with moments into a metal.", "The magnetic orders were compared without spin–orbit coupling, which is strong on Os, and can change which is lowest.", "r²SCAN can give a metal moments that are too large, or that the real one lacks, and can choose the wrong order."], "caution": "The crystal's structure or ground state is in some doubt; see the notes after the results.", "values": {"mean_charges_e": {"Cs": 0.92, "Pa": 3.0, "Os": 2.86, "O": -1.14}, "charges_of_unlike_sites_e": {"O1": -1.06, "O2": -1.23}, "mean_basin_volumes_Å3": {"Cs": 42.0, "Pa": 16.0, "Os": 9.3, "O": 17.0}}, "structure": {"cell": {"a": 7.975, "c": 18.932}, "sites": [["Cs", "6c", 0, 0, 0.3778], ["Pa", "9d", 0.5, 0, 0.5], ["Os", "3a", 0, 0, 0], ["O", "18h", 0.1119, 0.8881, 0.9443], ["O", "18h", 0.1277, 0.8723, 0.193]], "relaxed_in": "r²SCAN", "starting_structure": "a calculated one from the Alexandria database"}, "ground_state": {"method": "r²SCAN", "program": "our DFT code", "energy_above_hull_meV_per_atom": 50, "magnetic_order": "ferromagnetic", "kind_of_order_is_decided_in_this_method": false}, "notes_on_the_results": {"notes": ["The remaining notes are on the crystal's structure and ground state.", "The magnetic order is undecided, since the lowest states are too close to rank with confidence. The spins lie 7.8 Å or more apart and hardly couple, so they would be paramagnetic at all but the lowest temperatures.", "A distortion to a lower symmetry strains the crystal by up to 0.2% and shifts atoms by up to 0.09 Å, which is averaged out in the structure that is given.", "The ground state's Fermi level lies about 0.3 eV above a gap of about 0.9 eV, with 1 electron between them for every 18 atoms.", "Spin–orbit coupling takes the ground state's density of states at the Fermi level from 0.14 to 0.27 per eV per atom."]}, "run_times": {"this_property": ["Our DFT code, r²SCAN single point with Bader charges (18 atoms, 294 k-points, spin-polarised): 1.8 min on 16 vCPUs (AMD EPYC)."]}}